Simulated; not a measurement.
{"material": "amorphous Ge₀.₉Al₀.₁O₁.₆₇N₀.₁₉ on Si", "family": "amorphous insulators on silicon, germanium and other cubic channels", "design": {"channel": "Si", "host": "Ge", "guest": "Al", "share": 0.1, "nitrogen": 0.1}, "what": "one periodic stack of amorphous Ge₀.₉Al₀.₁O₁.₆₇N₀.₁₉ and Si(001), with two interfaces", "formula": "Al4Ge40N10O87Si88", "method": "A stack is periodic, with two abrupt interfaces on Si(001), and has no native oxide, interlayer, hydrogen or fixed charge. The insulator has just enough extra anions to take the electrons of the faces' cut bonds. The insulator was melted and quenched between the faces by the learned potential PET-MAD, with every mass set to 25 u, under restraints that keep the channel whole, its back bonds free of anions, the anions apart and the film unpolarised. Then r²SCAN relaxed it for up to about eight steps at one k-point, with the channel's inner planes held, and lined up the two sides by the potentials at their atoms. The insulator's edges are medians over 6 cells of the glass alone, which PET-MAD quenched and r²SCAN relaxed. They are from PBE0 with 1/ε∞ of exact exchange, in one snapshot of PET-MAD's zero-point and 300 K vibrations. The channel's edges are HSE06's at r²SCAN's lattice, with the valence edge raised as spin–orbit coupling raises r²SCAN's. The code is our DFT code, but for the channel's lattice and spin–orbit shift and the glass's ε∞, which are VASP's.", "check_against_measurements": {"summary": "This method failed its check, against internal photoemission from one group on 12 channels and photoemission from seven groups on silicon. Between channels, a change in the insulator's conduction edge over the channel's valence edge was 0.68 eV off (root mean square), where 0.5 was allowed and predicting no change gives 0.70. A change of insulator was 0.69 eV off for electrons, against 0.64, and 0.87 for holes, against 0.92. Without silica, both were about twice as far off as predicting no change. Against internal photoemission, the conduction edges of insulators other than silica lay 0.5 eV too low on silicon, on average, and 0.5 eV too high on germanium. Barriers for holes were 0.7 eV too high on average, and Al₂O₃'s and HfO₂'s on silicon 0.9 to 2.3 eV too high. Nine of the alloy channels weren't compared, SiGe among them. The channel's gap, which the barrier for electrons subtracts, is unchecked, as are the density, the permittivity and the bonds.", "properties": {}}, "caveats": ["The potential feels no long-range field, and it sets where the ions near the interface end up, and so the interface's dipole. Melting eight pairs again in r²SCAN moved their mean barriers by up to 0.7 eV, and the standard errors leave that out.", "A stack has a gap if r²SCAN gives it over 0.3 eV at its one k-point. The others are averaged in, and the mean is unsound if they are the majority.", "By our own rule, a cell is partly crystallised if its cations' strongest Bragg peak is over half a perfect crystal's. Glassy ones have 0.15 to 0.4 of it, and some lie between.", "The hybrid's gaps of these glasses can miss those of real films by about 2 eV either way. Silica's is 9.9 eV against a measured 8.9 (Afanas'ev and Stesmans, 2000)."], "this_stack": {"electron_barrier_ev": null, "hole_barrier_ev": null, "r2scan_gap_at_one_k_point_ev": 0.06}, "mean_of_all_stacks": {"electron_barrier_ev": null, "hole_barrier_ev": null, "percent_with_a_gap": 10.0}, "partly_crystallised": false, "strongest_bragg_peak_of_the_cations": 0.21, "mean_atom_of_the_channel_faces": {"bonds_to_insulator_anions": 2.0, "bonds_to_insulator_cations": 0.062, "bonds_along_the_face": 0.0, "share_with_under_four_bonds": 0.0}, "largest_force_left_ev_angstrom": 0.052, "quench_ps": 14.1, "structure_from_learned_potential": {"lattice_angstrom": [[10.88, 0.0, 0.0], [0.0, 10.88, 0.0], [0.0, 0.0, 33.965]], "sites_fractional": [["Si", 0.9677, 0.9815, 0.4078], ["Si", 0.2708, 0.2696, 0.3988], ["Si", 0.9836, 0.4944, 0.399], ["Si", 0.288, 0.7819, 0.405], ["Si", 0.489, 0.9931, 0.3978], ["Si", 0.7735, 0.2894, 0.4044], ["Si", 0.4734, 0.4789, 0.4015], ["Si", 0.7886, 0.7625, 0.4026], ["Si", 0.1248, 0.378, 0.3607], ["Si", 0.3757, 0.1274, 0.358], ["Si", 0.1252, 0.8818, 0.367], ["Si", 0.3749, 0.6292, 0.362], ["Si", 0.6266, 0.3816, 0.3618], ["Si", 0.8716, 0.1295, 0.3651], ["Si", 0.6329, 0.8709, 0.363], ["Si", 0.8814, 0.6306, 0.3567], ["Si", 0.0001, 0.2475, 0.322], ["Si", 0.2463, 0.9998, 0.3215], ["Si", 0.0105, 0.7568, 0.321], ["Si", 0.2492, 0.5042, 0.321], ["Si", 0.5053, 0.2529, 0.3205], ["Si", 0.7505, 0.0027, 0.3224], ["Si", 0.5047, 0.7505, 0.3216], ["Si", 0.7495, 0.5043, 0.3201], ["Si", 0.125, 0.125, 0.2803], ["Si", 0.375, 0.375, 0.2803], ["Si", 0.125, 0.625, 0.2803], ["Si", 0.375, 0.875, 0.2803], ["Si", 0.625, 0.125, 0.2803], ["Si", 0.875, 0.375, 0.2803], ["Si", 0.625, 0.625, 0.2803], ["Si", 0.875, 0.875, 0.2803], ["Si", 0.0, 0.0, 0.2402], ["Si", 0.25, 0.25, 0.2402], ["Si", 0.0, 0.5, 0.2402], ["Si", 0.25, 0.75, 0.2402], ["Si", 0.5, 0.0, 0.2402], ["Si", 0.75, 0.25, 0.2402], ["Si", 0.5, 0.5, 0.2402], ["Si", 0.75, 0.75, 0.2402], ["Si", 0.125, 0.375, 0.2002], ["Si", 0.375, 0.125, 0.2002], ["Si", 0.125, 0.875, 0.2002], ["Si", 0.375, 0.625, 0.2002], ["Si", 0.625, 0.375, 0.2002], ["Si", 0.875, 0.125, 0.2002], ["Si", 0.625, 0.875, 0.2002], ["Si", 0.875, 0.625, 0.2002], ["Si", 0.0, 0.25, 0.1602], ["Si", 0.25, 0.0, 0.1602], ["Si", 0.0, 0.75, 0.1602], ["Si", 0.25, 0.5, 0.1602], ["Si", 0.5, 0.25, 0.1602], ["Si", 0.75, 0.0, 0.1602], ["Si", 0.5, 0.75, 0.1602], ["Si", 0.75, 0.5, 0.1602], ["Si", 0.125, 0.125, 0.1201], ["Si", 0.375, 0.375, 0.1201], ["Si", 0.125, 0.625, 0.1201], ["Si", 0.375, 0.875, 0.1201], ["Si", 0.625, 0.125, 0.1201], ["Si", 0.875, 0.375, 0.1201], ["Si", 0.625, 0.625, 0.1201], ["Si", 0.875, 0.875, 0.1201], ["Si", 0.9978, 0.0028, 0.0794], ["Si", 0.2479, 0.2535, 0.0801], ["Si", 0.9956, 0.5033, 0.08], ["Si", 0.2539, 0.7464, 0.0797], ["Si", 0.495, 0.0031, 0.0812], ["Si", 0.7531, 0.2498, 0.0789], ["Si", 0.498, 0.4975, 0.0786], ["Si", 0.7536, 0.7489, 0.0824], ["Si", 0.1172, 0.3749, 0.0411], ["Si", 0.3691, 0.1257, 0.0407], ["Si", 0.1333, 0.8813, 0.0428], ["Si", 0.367, 0.6143, 0.0367], ["Si", 0.6306, 0.3774, 0.0389], ["Si", 0.8773, 0.1276, 0.0369], ["Si", 0.6254, 0.8733, 0.0464], ["Si", 0.8772, 0.6354, 0.0397], ["Si", 0.0274, 0.2328, 0.9966], ["Si", 0.2259, 0.0226, 0.9987], ["Si", 0.0253, 0.7499, 0.0021], ["Si", 0.2049, 0.5157, 0.9962], ["Si", 0.5184, 0.2281, 0.0039], ["Si", 0.727, 0.0071, 0.0037], ["Si", 0.5218, 0.7316, 0.007], ["Si", 0.7327, 0.531, 0.0003], ["O", 0.1865, 0.9164, 0.8666], ["O", 0.3689, 0.1163, 0.736], ["Al", 0.2712, 0.2901, 0.668], ["O", 0.7902, 0.4995, 0.9577], ["O", 0.4922, 0.2967, 0.8571], ["O", 0.0263, 0.4056, 0.5668], ["O", 0.9199, 0.2993, 0.6325], ["O", 0.4072, 0.2446, 0.6459], ["Ge", 0.04, 0.2595, 0.8458], ["O", 0.282, 0.5519, 0.5791], ["N", 0.5675, 0.776, 0.4765], ["Ge", 0.2844, 0.5344, 0.7127], ["O", 0.1781, 0.392, 0.6332], ["Ge", 0.782, 0.7574, 0.6758], ["O", 0.3958, 0.6229, 0.5136], ["Al", 0.1186, 0.6513, 0.4712], ["Ge", 0.3966, 0.6015, 0.7989], ["N", 0.5496, 0.6191, 0.8192], ["Ge", 0.635, 0.762, 0.805], ["O", 0.6494, 0.6774, 0.6668], ["O", 0.9868, 0.3151, 0.9579], ["O", 0.0313, 0.7416, 0.7681], ["O", 0.8231, 0.9097, 0.778], ["Ge", 0.8344, 0.1641, 0.6447], ["O", 0.7144, 0.3878, 0.8121], ["O", 0.481, 0.803, 0.9681], ["Ge", 0.6263, 0.2639, 0.8282], ["Ge", 0.6181, 0.1478, 0.4734], ["Ge", 0.5206, 0.1709, 0.7398], ["O", 0.2684, 0.201, 0.8093], ["Ge", 0.1043, 0.1515, 0.472], ["O", 0.7632, 0.9346, 0.963], ["Ge", 0.1163, 0.3958, 0.5232], ["Ge", 0.0346, 0.193, 0.7064], ["O", 0.0438, 0.2892, 0.4919], ["O", 0.5585, 0.2923, 0.7095], ["O", 0.1012, 0.1207, 0.747], ["O", 0.7019, 0.131, 0.8432], ["O", 0.3022, 0.7188, 0.818], ["Ge", 0.6188, 0.4011, 0.5191], ["Ge", 0.2209, 0.554, 0.6251], ["O", 0.4686, 0.1156, 0.4957], ["O", 0.5862, 0.8334, 0.7633], ["O", 0.5555, 0.0846, 0.4273], ["O", 0.2806, 0.9501, 0.96], ["O", 0.4855, 0.2608, 0.9569], ["O", 0.8999, 0.2648, 0.8723], ["O", 0.7454, 0.6511, 0.4314], ["O", 0.2195, 0.9455, 0.7837], ["Ge", 0.4438, 0.0047, 0.5315], ["O", 0.5876, 0.4335, 0.6407], ["O", 0.0554, 0.7839, 0.4887], ["O", 0.4174, 0.9684, 0.828], ["O", 0.5804, 0.9307, 0.5459], ["O", 0.7239, 0.189, 0.9208], ["O", 0.1466, 0.5368, 0.5053], ["O", 0.9666, 0.9971, 0.5306], ["Ge", 0.9021, 0.7843, 0.7958], ["O", 0.9923, 0.8278, 0.9625], ["O", 0.6451, 0.8581, 0.8486], ["O", 0.0795, 0.8171, 0.6847], ["N", 0.6965, 0.5341, 0.5076], ["Ge", 0.8724, 0.8724, 0.931], ["Ge", 0.033, 0.9617, 0.8577], ["O", 0.8173, 0.7315, 0.9137], ["O", 0.8662, 0.0597, 0.6067], ["O", 0.0538, 0.5752, 0.4314], ["O", 0.2751, 0.7217, 0.4518], ["Ge", 0.0302, 0.789, 0.6357], ["O", 0.513, 0.6463, 0.5937], ["N", 0.0055, 0.033, 0.4544], ["O", 0.1442, 0.1915, 0.6687], ["O", 0.4959, 0.4167, 0.5525], ["O", 0.8827, 0.3906, 0.4144], ["Ge", 0.4092, 0.8997, 0.9354], ["Ge", 0.4306, 0.563, 0.5595], ["O", 0.7332, 0.517, 0.8792], ["O", 0.1387, 0.3158, 0.8841], ["O", 0.0819, 0.9029, 0.6035], ["Ge", 0.5568, 0.2885, 0.6573], ["O", 0.901, 0.117, 0.6893], ["O", 0.4086, 0.8171, 0.8909], ["Ge", 0.3823, 0.3084, 0.8179], ["O", 0.2888, 0.376, 0.7112], ["O", 0.7051, 0.258, 0.4451], ["O", 0.8788, 0.6638, 0.7063], ["N", 0.5108, 0.0156, 0.9121], ["Ge", 0.2407, 0.1637, 0.5506], ["O", 0.0441, 0.1023, 0.8327], ["O", 0.9741, 0.8246, 0.8399], ["O", 0.1293, 0.5761, 0.7175], ["O", 0.3612, 0.0787, 0.5701], ["O", 0.3878, 0.8912, 0.4158], ["O", 0.2502, 0.3209, 0.5432], ["O", 0.5182, 0.541, 0.4423], ["Ge", 0.9593, 0.4305, 0.7646], ["N", 0.8797, 0.8644, 0.4263], ["O", 0.3474, 0.8847, 0.5142], ["O", 0.1159, 0.6354, 0.9907], ["Ge", 0.7007, 0.5423, 0.8291], ["Ge", 0.4036, 0.7606, 0.4879], ["O", 0.6764, 0.1861, 0.6441], ["Ge", 0.0301, 0.7038, 0.7185], ["O", 0.6223, 0.6293, 0.9935], ["Ge", 0.6687, 0.8854, 0.504], ["O", 0.9906, 0.525, 0.9076], ["O", 0.5137, 0.2536, 0.7873], ["Ge", 0.582, 0.1397, 0.9381], ["N", 0.1267, 0.1263, 0.9854], ["Al", 0.5694, 0.5867, 0.6365], ["Ge", 0.2817, 0.8765, 0.8257], ["O", 0.1033, 0.158, 0.5847], ["Ge", 0.9427, 0.896, 0.4851], ["O", 0.6508, 0.2485, 0.5173], ["Ge", 0.5124, 0.9234, 0.8666], ["O", 0.0406, 0.3503, 0.8049], ["O", 0.3726, 0.372, 0.414], ["O", 0.8121, 0.8173, 0.5076], ["O", 0.8711, 0.7792, 0.6325], ["O", 0.7471, 0.8956, 0.6968], ["Ge", 0.6374, 0.6213, 0.4681], ["O", 0.2067, 0.4522, 0.9523], ["O", 0.3311, 0.4573, 0.8129], ["Ge", 0.9926, 0.0141, 0.5792], ["N", 0.9133, 0.9979, 0.8964], ["O", 0.9856, 0.3357, 0.7228], ["O", 0.2079, 0.1978, 0.4352], ["Ge", 0.0555, 0.3097, 0.6066], ["Al", 0.7022, 0.932, 0.7441], ["O", 0.7176, 0.0251, 0.4835], ["O", 0.3824, 0.6018, 0.747], ["Ge", 0.8372, 0.5712, 0.9138], ["N", 0.7802, 0.6727, 0.8065], ["O", 0.0891, 0.6414, 0.6254], ["O", 0.6425, 0.0796, 0.7489], ["N", 0.6116, 0.1046, 0.9904], ["Ge", 0.2428, 0.0965, 0.7683], ["Ge", 0.8157, 0.1331, 0.8827], ["O", 0.1973, 0.0859, 0.5089], ["O", 0.3297, 0.5809, 0.6633], ["Ge", 0.0784, 0.3985, 0.9243]]}, "structure_after_r2scan": {"lattice_angstrom": [[10.88, 0.0, 0.0], [0.0, 10.88, 0.0], [0.0, 0.0, 33.965]], "sites_fractional": [["Si", 0.968, 0.9761, 0.4067], ["Si", 0.2681, 0.2645, 0.3977], ["Si", 0.9848, 0.4908, 0.3978], ["Si", 0.2903, 0.7796, 0.4053], ["Si", 0.4859, 0.9927, 0.3955], ["Si", 0.7764, 0.284, 0.404], ["Si", 0.4716, 0.4734, 0.4004], ["Si", 0.7859, 0.7566, 0.4018], ["Si", 0.1247, 0.3752, 0.3593], ["Si", 0.3712, 0.1249, 0.3558], ["Si", 0.1257, 0.8771, 0.3671], ["Si", 0.3751, 0.6272, 0.3619], ["Si", 0.6266, 0.3765, 0.362], ["Si", 0.8731, 0.1262, 0.3645], ["Si", 0.6325, 0.8686, 0.3626], ["Si", 0.8804, 0.6262, 0.3555], ["Si", 0.9989, 0.246, 0.3216], ["Si", 0.2432, 0.9959, 0.3208], ["Si", 0.0092, 0.7553, 0.3211], ["Si", 0.249, 0.5034, 0.3209], ["Si", 0.504, 0.2515, 0.3204], ["Si", 0.7502, 0.0013, 0.3224], ["Si", 0.5038, 0.7493, 0.3215], ["Si", 0.7471, 0.5008, 0.3201], ["Si", 0.125, 0.125, 0.2803], ["Si", 0.375, 0.375, 0.2803], ["Si", 0.125, 0.625, 0.2803], ["Si", 0.375, 0.875, 0.2803], ["Si", 0.625, 0.125, 0.2803], ["Si", 0.875, 0.375, 0.2803], ["Si", 0.625, 0.625, 0.2803], ["Si", 0.875, 0.875, 0.2803], ["Si", 0.0, 0.0, 0.2402], ["Si", 0.25, 0.25, 0.2402], ["Si", 0.0, 0.5, 0.2402], ["Si", 0.25, 0.75, 0.2402], ["Si", 0.5, 0.0, 0.2402], ["Si", 0.75, 0.25, 0.2402], ["Si", 0.5, 0.5, 0.2402], ["Si", 0.75, 0.75, 0.2402], ["Si", 0.125, 0.375, 0.2002], ["Si", 0.375, 0.125, 0.2002], ["Si", 0.125, 0.875, 0.2002], ["Si", 0.375, 0.625, 0.2002], ["Si", 0.625, 0.375, 0.2002], ["Si", 0.875, 0.125, 0.2002], ["Si", 0.625, 0.875, 0.2002], ["Si", 0.875, 0.625, 0.2002], ["Si", 0.0, 0.25, 0.1602], ["Si", 0.25, 0.0, 0.1602], ["Si", 0.0, 0.75, 0.1602], ["Si", 0.25, 0.5, 0.1602], ["Si", 0.5, 0.25, 0.1602], ["Si", 0.75, 0.0, 0.1602], ["Si", 0.5, 0.75, 0.1602], ["Si", 0.75, 0.5, 0.1602], ["Si", 0.125, 0.125, 0.1201], ["Si", 0.375, 0.375, 0.1201], ["Si", 0.125, 0.625, 0.1201], ["Si", 0.375, 0.875, 0.1201], ["Si", 0.625, 0.125, 0.1201], ["Si", 0.875, 0.375, 0.1201], ["Si", 0.625, 0.625, 0.1201], ["Si", 0.875, 0.875, 0.1201], ["Si", 0.9982, 0.0021, 0.0793], ["Si", 0.2481, 0.2526, 0.0798], ["Si", 0.9965, 0.5023, 0.0799], ["Si", 0.2538, 0.7461, 0.0795], ["Si", 0.4951, 0.0027, 0.0809], ["Si", 0.753, 0.2487, 0.0786], ["Si", 0.4978, 0.4975, 0.0785], ["Si", 0.7526, 0.7492, 0.082], ["Si", 0.1167, 0.3733, 0.0404], ["Si", 0.3685, 0.1245, 0.0397], ["Si", 0.1324, 0.8798, 0.0422], ["Si", 0.3668, 0.6141, 0.036], ["Si", 0.6289, 0.3759, 0.0383], ["Si", 0.876, 0.1238, 0.036], ["Si", 0.6224, 0.8707, 0.0452], ["Si", 0.8765, 0.6336, 0.0395], ["Si", 0.0263, 0.2296, 0.9966], ["Si", 0.2256, 0.0202, 0.9982], ["Si", 0.0248, 0.7459, 0.0022], ["Si", 0.2043, 0.5145, 0.9961], ["Si", 0.5178, 0.2263, 0.0031], ["Si", 0.7253, 0.0037, 0.0032], ["Si", 0.5212, 0.7285, 0.0054], ["Si", 0.7318, 0.5293, 0.0007], ["O", 0.1838, 0.9046, 0.8686], ["O", 0.3662, 0.1028, 0.7375], ["Al", 0.268, 0.2739, 0.6685], ["O", 0.7893, 0.4925, 0.9581], ["O", 0.4943, 0.286, 0.8577], ["O", 0.0212, 0.3906, 0.5668], ["O", 0.9155, 0.2845, 0.6321], ["O", 0.4032, 0.228, 0.646], ["Ge", 0.0416, 0.2496, 0.847], ["O", 0.2759, 0.541, 0.5792], ["N", 0.5638, 0.7646, 0.477], ["Ge", 0.2796, 0.5197, 0.7133], ["O", 0.1759, 0.3763, 0.6324], ["Ge", 0.7798, 0.7436, 0.6746], ["O", 0.3927, 0.6065, 0.5129], ["Al", 0.1174, 0.6437, 0.4706], ["Ge", 0.3937, 0.5893, 0.7998], ["N", 0.5483, 0.6097, 0.8179], ["Ge", 0.6315, 0.7536, 0.8048], ["O", 0.6527, 0.6567, 0.6648], ["O", 0.9835, 0.3091, 0.9572], ["O", 0.0283, 0.7248, 0.7676], ["O", 0.8253, 0.8963, 0.7744], ["Ge", 0.8327, 0.1484, 0.6454], ["O", 0.7121, 0.3808, 0.8119], ["O", 0.4803, 0.7938, 0.9649], ["Ge", 0.6288, 0.2548, 0.8289], ["Ge", 0.6136, 0.1354, 0.4687], ["Ge", 0.5178, 0.158, 0.7409], ["O", 0.2692, 0.1887, 0.8105], ["Ge", 0.1033, 0.144, 0.4712], ["O", 0.7571, 0.9341, 0.961], ["Ge", 0.1108, 0.3867, 0.5231], ["Ge", 0.0329, 0.1772, 0.7078], ["O", 0.0405, 0.2802, 0.4911], ["O", 0.5524, 0.2786, 0.7095], ["O", 0.1029, 0.1025, 0.7471], ["O", 0.7054, 0.1196, 0.8404], ["O", 0.2982, 0.7061, 0.8182], ["Ge", 0.6072, 0.3893, 0.5164], ["Ge", 0.2157, 0.5395, 0.6256], ["O", 0.466, 0.0727, 0.4875], ["O", 0.5848, 0.8223, 0.7623], ["O", 0.5516, 0.0994, 0.4205], ["O", 0.2764, 0.945, 0.959], ["O", 0.4827, 0.2564, 0.9558], ["O", 0.8974, 0.2546, 0.8706], ["O", 0.7417, 0.6461, 0.4306], ["O", 0.2168, 0.9307, 0.7863], ["Ge", 0.444, 0.9918, 0.5306], ["O", 0.583, 0.4142, 0.6389], ["O", 0.0548, 0.7772, 0.4873], ["O", 0.4172, 0.9566, 0.8267], ["O", 0.5856, 0.9267, 0.545], ["O", 0.7145, 0.1873, 0.9165], ["O", 0.1396, 0.5278, 0.5046], ["O", 0.9647, 0.9882, 0.5303], ["Ge", 0.9007, 0.7736, 0.7953], ["O", 0.9904, 0.8242, 0.9624], ["O", 0.6437, 0.8515, 0.8476], ["O", 0.0784, 0.8007, 0.684], ["N", 0.6956, 0.5147, 0.5044], ["Ge", 0.8684, 0.865, 0.9317], ["Ge", 0.0319, 0.9527, 0.8585], ["O", 0.8161, 0.7246, 0.9127], ["O", 0.8654, 0.0469, 0.6065], ["O", 0.0572, 0.5725, 0.4293], ["O", 0.2763, 0.7174, 0.4519], ["Ge", 0.0279, 0.7742, 0.6353], ["O", 0.5118, 0.6305, 0.5927], ["N", 0.0048, 0.0255, 0.4535], ["O", 0.1388, 0.179, 0.6689], ["O", 0.4897, 0.4041, 0.5515], ["O", 0.8842, 0.3877, 0.4128], ["Ge", 0.4043, 0.894, 0.9346], ["Ge", 0.4239, 0.5492, 0.5595], ["O", 0.7333, 0.5085, 0.8792], ["O", 0.1375, 0.3114, 0.8843], ["O", 0.0806, 0.8882, 0.6029], ["Ge", 0.5529, 0.2712, 0.6576], ["O", 0.9008, 0.1003, 0.6895], ["O", 0.4037, 0.8134, 0.889], ["Ge", 0.3837, 0.2953, 0.819], ["O", 0.2845, 0.3615, 0.7112], ["O", 0.7182, 0.2455, 0.4456], ["O", 0.8766, 0.6503, 0.7048], ["N", 0.5058, 0.0109, 0.9112], ["Ge", 0.2395, 0.155, 0.5496], ["O", 0.0491, 0.0926, 0.8335], ["O", 0.9772, 0.8178, 0.8379], ["O", 0.1234, 0.5588, 0.7162], ["O", 0.3666, 0.0773, 0.5676], ["O", 0.3887, 0.8908, 0.4153], ["O", 0.2464, 0.3121, 0.5419], ["O", 0.5148, 0.5324, 0.4418], ["Ge", 0.9596, 0.4137, 0.7665], ["N", 0.8804, 0.8577, 0.4241], ["O", 0.3463, 0.8652, 0.5196], ["O", 0.1149, 0.6334, 0.9886], ["Ge", 0.6993, 0.535, 0.8297], ["Ge", 0.4012, 0.7487, 0.4896], ["O", 0.6746, 0.1707, 0.6443], ["Ge", 0.027, 0.6887, 0.7181], ["O", 0.624, 0.6288, 0.9913], ["Ge", 0.6668, 0.8775, 0.5022], ["O", 0.9884, 0.5171, 0.9062], ["O", 0.5153, 0.2417, 0.7878], ["Ge", 0.5784, 0.1345, 0.9377], ["N", 0.1261, 0.1239, 0.9844], ["Al", 0.5733, 0.5676, 0.6342], ["Ge", 0.2818, 0.8633, 0.8289], ["O", 0.1031, 0.1449, 0.5842], ["Ge", 0.9422, 0.8888, 0.4839], ["O", 0.6162, 0.2335, 0.5128], ["Ge", 0.5127, 0.9189, 0.8664], ["O", 0.0457, 0.3323, 0.804], ["O", 0.3707, 0.3662, 0.4121], ["O", 0.8109, 0.8098, 0.5057], ["O", 0.8689, 0.7675, 0.6314], ["O", 0.7392, 0.8815, 0.6945], ["Ge", 0.6349, 0.6113, 0.4674], ["O", 0.207, 0.4492, 0.952], ["O", 0.3309, 0.4429, 0.8123], ["Ge", 0.9916, 0.0005, 0.5792], ["N", 0.9081, 0.9866, 0.8953], ["O", 0.9787, 0.3185, 0.7241], ["O", 0.2053, 0.193, 0.4341], ["Ge", 0.0519, 0.2951, 0.6067], ["Al", 0.7004, 0.9192, 0.7425], ["O", 0.7127, 0.0106, 0.4771], ["O", 0.3757, 0.5893, 0.7476], ["Ge", 0.8361, 0.564, 0.9146], ["N", 0.7769, 0.6646, 0.8059], ["O", 0.0829, 0.6256, 0.6241], ["O", 0.6422, 0.0676, 0.7459], ["N", 0.6126, 0.1039, 0.9894], ["Ge", 0.242, 0.0808, 0.7708], ["Ge", 0.8139, 0.1232, 0.8822], ["O", 0.1977, 0.0774, 0.5076], ["O", 0.3231, 0.5659, 0.6637], ["Ge", 0.0778, 0.3943, 0.9252]]}, "definitions": "The barrier for holes is the channel's valence edge less the insulator's, and that for electrons is the insulator's conduction edge less the channel's. By our own rule, the glass's valence edge passes over one filled level for every 20 anions, which in oxides usually puts it 0.2 to 0.7 eV under the highest, and with nitrogen can put it further. Its conduction edge passes over up to as many empty levels that are spread over fewer than ten atoms.", "notes_on_the_results": {"why_null": "Most of this design's stacks have no gap, so charge can cross their interfaces and pin the line-up. The mean barriers are left null, as are those of each stack with no gap."}, "run_times": ["r²SCAN and HSE06 on the channel's crystal in our DFT code (8 atoms): 26 s on 16 vCPUs (Intel Xeon).", "melt, quench and vibrations of the glass with PET-MAD, 6 runs (117 atoms): 1,802 to 2,969 s each on 4 vCPUs (AMD EPYC, Intel Xeon).", "r²SCAN relaxation of the glass in our DFT code, 6 runs (117 atoms): 127 to 879 s each on 16 vCPUs (AMD EPYC, Intel Xeon).", "levels of the glass in our DFT code, once with HSE06 and twice with dielectric-dependent PBE0, 6 runs (117 atoms): 381 to 1,161 s each on 16 vCPUs (AMD EPYC, Intel Xeon).", "melt and quench of the insulator on the channel with PET-MAD, 10 runs (229 atoms): 546 to 2,068 s each on 16 vCPUs (AMD EPYC, Intel Xeon).", "r²SCAN relaxation of the stack in our DFT code, 10 runs (229 atoms): 94 to 533 s each on 16 vCPUs (AMD EPYC, Intel Xeon)."]}